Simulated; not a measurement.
{"film": "amorphous Sn–Zn oxide (Sn:Zn = 1:2)", "defect": "one added H", "series": "Added H atoms in amorphous Sn–Zn oxide (Sn:Zn = 1:2), from site to site", "method": "Plane-wave PAW DFT in our DFT code, at the one k-point (¼, ¼, ¼) and at the film's own fixed lattice. r²SCAN found the structures, with the middle of a smooth cutoff at 330 eV in the searches and then at 540 eV. HSE06, DD-PBE0 and HISS are single points at those structures, at 510 eV. DD-PBE0 has 1/ε∞ = 0.269 of exact exchange, by the film's calculated ε∞, and HISS is a double range-separated hybrid. An even number of electrons was relaxed without spin, and then tested for a lower magnetic state in r²SCAN, but in the hybrids only at saddles with a narrow gap. \"HSE06, relaxed\" is no single point, but has each structure converged again in HSE06. At each charge DFT relaxed starting structures about the site, and for a full shell that stayed there a learned potential proposed more. The lowest form at the site was taken, which needn't be the lowest in the cell. Where hops were searched, it then settled, step by step, into any lower minimum that it reaches with its electrons kept, either over less than 0.2 eV or, if that minimum is no hop away, by a way no higher than its lowest hop. Values are for the settled form unless they say otherwise. H was searched throughout one sphere, of radius 3.5 Å about an O, so its forms lie at different places. At +1 it's a hydroxyl. At −1 it was searched as H⁻ on metal, and separately as a hydroxyl beside two electrons that metals trap within 4.2 Å of the H, and a level takes the lower of those in each method unless it says otherwise. That second search mostly began by drawing two metals together as the O between them made way, or by making room for a lone pair on any Sn, Sb or Ge. It had no learned potential, hops or settling, so how fast its form arises is unknown, and charge 0 wasn't started from it. A formation energy has the Fermi level at the conduction edge, counts O from ½O₂ and H from ½H₂ at rest, and has Kumagai and Oba's correction for a charge's images. A level (q/q′) is the Fermi level at which those charges tie. Levels are counted from the same method's conduction edge in the perfect cell, with its atoms at rest, so a negative one is in the gap and a positive one in the band. That edge is at Γ, from a 2×2×2 mesh. Electrons that spread over more than a quarter of the atoms are the band's, and give no value. Atoms' shares and charges, lengths and harmonic wavenumbers are r²SCAN's. A free energy adds the ideal gas and three modes for each atom that comes or goes, and no other change in the film's vibrations or edges. To see whether the glass itself had relaxed, each full shell's form was undone, with any missing O put back in the best of up to 25 holes. A form one hop away wasn't, and may include such a gain. It's the end of one of the lowest few hops, and others may end lower. A metal counts as bonded to O and to H within 2.6 and 2.35 Å for Sn and 2.5 and 2.25 Å for Zn. A bond to O is broken or made if it passes that by 0.15 Å on both sides. Coordinates are in Å from the O, the vacant site, the H or the middle of two H.", "film's_making": "The film is modelled by 6 cubic and periodic cells of 154 atoms, with no surface and no hydrogen of their own. They're fully oxidised (Sn at +4, Zn at +2), so no cation dopes them, and they have no carriers. A learned potential cooled each from a melt, at 30 K/ps from 1,900 to 700 K, at no pressure. Its cations began mixed at random, and cells so small can't show whether they would separate. 1 more of this film's cells was dropped for beginning to crystallise. r²SCAN relaxed the cells to zero pressure, though a cube keeps a shear stress, mostly of 1 to 2 GPa, and aged them: it put a vacancy (neutral, and +2) or a proton at each O, or a hydride beside each metal atom, relaxed, undid that and relaxed again, and kept forms that were over 0.04 eV lower with no O–O or metal–metal bond. A wider search can still find lower ones. A sputtered or ALD film isn't made so, and its structure may differ.", "known_errors": "A random sample of defects was repeated, across some tens of amorphous oxides of In or Sn with various other cations. At the same structures, 34 r²SCAN levels differed in VASP by 0.03 eV, and 70 formation energies by 0.05 (root mean squares; 2 and 4% of the gap). From each method's conduction edge, 136 levels lay on average 0.53 eV higher in r²SCAN than in the RPA with G₀W₀'s edge, and 0.38 higher in HSE06 (20 and 14% of G₀W₀'s gap). DD-PBE0's and HISS's differed from the RPA's by 2 and 4% of it (root mean squares), though their gaps are 19 and 23% wider. None of those was a one-electron level, or that of a hydroxyl's own search. At 16 sites in ten oxides with other cations than In, Ga and Zn, about 50% more starts were added to r²SCAN's search for a hydroxyl at −1. Fourteen kept their energy within 0.05 eV. One came out 0.09 eV higher, and one 0.74 lower, which lowers its level by about a third of r²SCAN's gap. The following tests are of the same methods in amorphous In–Ga–Zn oxides. At 34 sites r²SCAN's search was repeated with twice the effort and another seed. Of their 60 forms, 49 kept their energy within 0.05 eV. Seven came out lower, by up to 0.4 eV (about 30% of r²SCAN's gap), and four higher, by up to 0.75. Forms in five compositions were relaxed again in cells eight times as large, in r²SCAN at the lower cutoff and with no new search. Some bare vacancies then gave their electrons to the band, and fell by 0.4 to 1.5 eV (30% of r²SCAN's gap or more), so the small cell can hold forms that a film wouldn't. They were all three neutral ones whose filled level lay within 0.3 eV of the conduction edge, three of 13 from there to 0.7, and seven of nine at +1 within 0.6, but none of 13 deeper forms. With electrons kept at the defect, 39 levels moved by 0.05 eV (root mean square; 4% of that gap), and 81 formation energies by 0.06, but 20 others, in which more than five atoms move over 0.5 Å, by 0.18 (15%). Those tests were made before the hydroxyl was searched at −1. With about twice the starts its energy stayed within 0.05 eV at 17 of 24 sites, fell at six, by up to 0.3 eV (about 25% of r²SCAN's gap), and rose at one, by 0.4. A site then also starts from the whole cell's other minima, which lowered about one in eight, by a median of 0.3 eV and up to 1.2. Others may be missed by as much. In cells eight times as large, 20 forms with two electrons trapped beside one H were relaxed again too. Five of the nine whose filled level lay over r²SCAN's conduction edge or within 0.3 eV of it gave them to the band, but none of 11 deeper ones. With their electrons kept, their levels moved by 0.05 eV (root mean square; 3% of r²SCAN's gap). With the hydroxyl, 13 r²SCAN levels differed in VASP by 0.02 eV (2% of the gap), and 11 lay on average 0.57 eV over the RPA's, HSE06's 0.36 over, DD-PBE0's 0.04 under and HISS's 0.06 over (19, 12, 1 and 2% of G₀W₀'s gap). The correction for images puts its whole charge at the H, which by a model of two point charges lowers its level by about 0.02 eV.", "lab_check": "Nothing that this method gives for defects in this film has been checked against measurements. Against six measured amorphous oxides with Sn or Mg, HSE06's gaps were on average 31% too narrow, and HISS's and DD-PBE0's 12 and 15% off (root mean squares). What follows is of the same method in oxides of In, Ga and Zn alone. We found no measured thermodynamic level or formation energy of this defect in an amorphous film, so those and their trends with composition are unchecked. r²SCAN and HSE06 make H a shallow donor in crystalline ZnO, In₂O₃ and β-Ga₂O₃, as H or muonium is observed to be, while DD-PBE0 and HISS put its (+1/−1) level 0.3 eV under β-Ga₂O₃'s conduction edge. In dense amorphous InGaZnO₄ each method makes the lowest H⁺ stabler than the lowest H⁻ up to the conduction edge, in all eight cells, and in HSE06 no neutral atom was stable at any of 58 sites, as measured carriers and muons imply. A hydroxyl beside two trapped electrons, which was searched after that check, is stabler than the cell's lowest H⁺ at the edge in one of them in DD-PBE0 and HISS, and in none in r²SCAN or HSE06. With no bar set, H⁻'s filled level there (at the 50 or so sites where it stood out from the valence band) was on average 27% shallower in HSE06 than a measured state that grows with H but may be OH's, and 3 to 6% deeper in HISS and DD-PBE0. Five of hydrogen's harmonic wavenumbers in crystalline ZnO and In₂O₃ were 5.3% from measured ones in r²SCAN (root mean square, with the stretches' anharmonicity taken out), which just misses our bar of 5%. HSE06's gap of amorphous InGaZnO₄ is 21% under measured ones, and DD-PBE0's and HISS's are 8 to 9% over.", "cell": {"atoms": "Sn22 Zn44 O88", "side_Å": 12.39, "film's_density_g/cm³": 5.98}, "site": "cell 2, site 81, an O that was chosen at random, apart from its cell's others", "cell's_gap_eV": {"r²SCAN": 1.32, "HSE06": 2.46, "DD-PBE0": 3.35, "HISS": 3.39, "HSE06, relaxed": 2.54}, "calculated_static_permittivity_in_the_correction": 14.5, "charges": [{"charge": "+1", "starting_structures": "58, of which 15 went to another place or bonding", "hydrogen_is": "a hydroxyl", "hydrogen": [{"nearest_O_Å": 1.024, "next_O_Å": 1.48, "between_those_O_Å": 2.48, "nearest_O's_metals": "Sn at 2.09 Å (6 O), Sn at 2.11 Å (6 O)", "Bader_charge_e": 0.64}], "from_the_chosen_site_Å": 2.79, "film's_change": {"furthest_move": "O by 0.65 Å", "move_over_0.5_Å": "2 O", "bonds_broken": "2 Zn–O", "bonds_made": "1 Sn–O and 1 Zn–O"}, "atoms_within_3.5_Å_xyz": "H 0.00 0.00 0.00; O 1.01 0.12 -0.13; O -1.33 -0.61 0.23; Sn 1.61 -1.88 -0.03; O -0.76 1.22 2.05; Sn 1.29 1.83 -1.33; Sn -1.21 -0.82 2.21; O -0.81 2.38 -0.92; O 0.53 -1.95 1.85; Sn -1.70 -1.77 -1.28; O 0.28 -2.37 -1.64; Zn 1.01 1.99 2.00; O 1.19 0.53 -2.88; O 2.00 2.51 0.52; Sn -2.01 2.39 0.95; O -1.58 -0.46 -2.87; Zn -2.28 1.53 -2.04; O -3.23 1.22 -0.24", "H's_wavenumbers_cm⁻¹": [2574, 1279, 1068], "formation_energy_eV": {"r²SCAN": -0.85, "HSE06": -0.68, "DD-PBE0": -0.3, "HISS": -0.29, "HSE06, relaxed": -0.63}, "of_which_the_images'_correction_in_r²SCAN_eV": 0.12, "a_lower_form_one_hop_away": {"hop": "the proton moves to another O", "barrier_in_r²SCAN_eV": 0.35, "formation_energy_eV": {"r²SCAN": -0.93, "HSE06": -0.7, "DD-PBE0": -0.31, "HISS": -0.24, "HSE06, relaxed": -0.65}}, "to_add_for_a_free_energy_eV": {"for its H, against 0.05 bar of H₂": {"100 °C": 0.42}}}, {"charge": "0", "searched_without": "any start from the hydroxyl beside trapped electrons, which with one electron may be a form too, and the lowest", "starting_structures": "2, of which 2 gave electrons to the conduction band", "no_form": "r²SCAN found none here, and the hybrids weren't tried."}, {"charge": "−1", "searched_as": "H⁻ on metal", "starting_structures": "45, of which 7 went to another place or bonding and 13 gave electrons to the conduction band", "hydrogen_is": "H on metal", "hydrogen": [{"nearest_O_Å": 2.602, "its_metals": "Zn at 1.71 Å (4 O), Zn at 1.72 Å (5 O)", "Bader_charge_e": -0.45}], "from_the_chosen_site_Å": 2.63, "film's_change": {"furthest_move": "O by 0.60 Å", "move_over_0.5_Å": "2 O", "bonds_made": "1 Sn–O and 1 Zn–O"}, "atoms_within_3.5_Å_xyz": "H 0.00 0.00 0.00; Zn -0.81 1.33 -0.72; Zn 0.40 -1.66 0.23; O -0.94 2.18 1.06; Zn 2.52 0.53 0.93; O -0.65 0.15 -2.68; O 1.06 -2.03 -1.57; O -1.69 -1.98 -0.98; Zn 1.35 1.05 -2.20; O 2.17 1.67 -0.55; O 2.53 -1.35 0.36; O 1.38 0.70 2.53; O 0.18 -2.11 2.14; O -2.82 1.20 -0.69; O -2.85 -0.58 1.38; Zn -0.17 -0.60 3.17; Zn -2.61 1.34 1.60; O -0.19 2.56 -2.16; Sn -0.48 -1.85 -2.79; Sn -3.32 -0.82 -0.55", "H's_wavenumbers_cm⁻¹": [1566, 784, 577], "highest_filled_Kohn–Sham_level_with_over_8%_on_H,_where_near_or_over_the_valence_edge_eV": {"r²SCAN": -0.78, "HSE06": -1.75, "DD-PBE0": -2.61, "HISS": -2.54, "HSE06, relaxed": -1.78}, "formation_energy_eV": {"r²SCAN": 1.22, "HSE06": 1.06, "DD-PBE0": 0.67, "HISS": 0.64, "HSE06, relaxed": 1.0}, "of_which_the_images'_correction_in_r²SCAN_eV": 0.09, "a_lower_form_one_hop_away": {"hop": "H moves among the metals", "barrier_in_r²SCAN_eV": 1.29, "formation_energy_eV": {"r²SCAN": 0.82, "HSE06": 0.57, "DD-PBE0": 0.17, "HISS": 0.04, "HSE06, relaxed": 0.54}}, "to_add_for_a_free_energy_eV": {"for its H, against 0.05 bar of H₂": {"100 °C": 0.3}}}, {"charge": "−1", "searched_as": "a hydroxyl beside two trapped electrons", "starting_structures": "127, of which 25 went to another place or bonding, 56 gave electrons to the conduction band and 9 trapped their charge elsewhere in the film", "hydrogen_is": "a hydroxyl", "hydrogen": [{"nearest_O_Å": 0.977, "next_O_Å": 2.05, "between_those_O_Å": 3.03, "nearest_O's_metals": "Sn at 2.10 Å (5 O), Sn at 2.11 Å (6 O)", "Bader_charge_e": 0.6}], "trapped_electrons": {"of_the_highest_filled_level": "Sn with 5 O has 24% (and gains 0.79 e)"}, "from_the_chosen_site_Å": 3.37, "film's_change": {"furthest_move": "Zn by 0.88 Å", "move_over_0.5_Å": "3 Zn, 1 O and 1 Sn", "bonds_broken": "6 Zn–O", "bonds_made": "4 Zn–O"}, "atoms_within_3.5_Å_xyz": "H 0.00 0.00 0.00; O -0.22 -0.91 0.29; O 0.30 1.94 -0.59; O 0.27 1.04 2.19; O -2.19 1.07 0.05; Zn -1.20 1.36 -1.79; Sn -0.19 -0.95 2.39; Sn -0.92 -2.10 -1.30; O 2.60 0.12 0.43; Sn -0.94 2.31 1.16; O -0.55 -0.30 -2.69; Sn 2.38 1.70 -1.00; O 1.54 -2.45 -1.49; Sn 2.63 -1.93 0.24; O 1.52 -2.06 2.09; Zn 2.18 1.43 2.09; O 2.25 0.41 -2.53", "H's_wavenumbers_cm⁻¹": [3503, 1125, 612], "trapped_electrons'_Kohn–Sham_level_eV": {"r²SCAN": 0.29, "HSE06": -0.11, "DD-PBE0": -0.84, "HISS": -0.42}, "formation_energy_eV": {"r²SCAN": 0.53, "HSE06": 0.42, "DD-PBE0": 0.1, "HISS": 0.41}, "of_which_the_images'_correction_in_r²SCAN_eV": 0.12, "to_add_for_a_free_energy_eV": {"for its H, against 0.05 bar of H₂": {"100 °C": 0.44}}, "relaxed_at_+1,_in_r²SCAN_at_the_lower_cutoff": {"over_the_form_given_at_+1_eV": 0.23, "film's_furthest_atom_from_its_first_place_Å": 0.81}}], "level_(+1/−1)_from_the_conduction_edge_eV": {"r²SCAN": 0.69, "HSE06": 0.55, "DD-PBE0": 0.2, "HISS": 0.35}, "that_level_with_each_form_at_−1_eV": {"searched as H⁻ on metal": {"r²SCAN": 1.03, "HSE06": 0.87, "DD-PBE0": 0.48, "HISS": 0.47, "HSE06, relaxed": 0.81}, "searched as a hydroxyl beside two trapped electrons": {"r²SCAN": 0.69, "HSE06": 0.55, "DD-PBE0": 0.2, "HISS": 0.35}}, "that_level_with_the_lower_forms_one_hop_away_eV": {"r²SCAN": 0.73, "HSE06": 0.56, "DD-PBE0": 0.21, "HISS": 0.14}, "stable_charge_at_the_conduction_edge,_before_any_hop": {"r²SCAN": "+1", "HSE06": "+1", "DD-PBE0": "+1", "HISS": "+1"}, "those_methods_agree_on_it": true, "notes": ["In the second form at −1, in r²SCAN and HSE06, the highest filled level lies over the conduction edge or within 0.3 eV of it, so in a larger cell the band may take its electrons.", "In the second form at −1, relaxing in HSE06 led to another structure, with a move of 0.6 Å, so that has no value."], "note_on_the_runs": "A run of rough relaxations has up to four, with the time of all and the steps of the longest.", "run_times": ["rough r²SCAN relaxations of a search, in our DFT code, 66 runs (154 to 155 atoms): 79 to 1,989 s each on 4 vCPUs (AMD EPYC, Intel Xeon).", "relaxations with a learned potential, and not DFT, 2 runs (155 atoms): 7 to 8 s each on one shared H100.", "r²SCAN relaxation and single point, in our DFT code, 5 runs (154 to 155 atoms): 208 to 467 s each on 8 vCPUs (AMD EPYC, Intel Xeon).", "single points in HSE06, DD-PBE0, HISS, with the search for lower states, in our DFT code, 4 runs (154 to 155 atoms): 36 to 43 s each on one H100.", "HSE06 relaxation and single point, in our DFT code, 4 runs (154 to 155 atoms): 20 to 24 s each on one H100.", "r²SCAN force constants by finite differences, in our DFT code, 3 runs (155 atoms): 118 to 1,003 s each on 8 vCPUs (AMD EPYC, Intel Xeon).", "the molecule H₂ in each method, in our DFT code (2 atoms): 237 s on 8 vCPUs (Intel Xeon).", "single points in r²SCAN, HSE06, DD-PBE0, HISS, with the search for lower states, in our DFT code (154 atoms): 101 s on one H100.", "single points in HSE06, with the search for lower states, in our DFT code (154 atoms): 34 s on one H100."]}